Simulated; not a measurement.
{"formula": "La6RuPd2", "space_group": "P2_1/c", "property": "Bader charges", "method": {"name": "r²SCAN, with Bader's analysis of the density", "program": "our DFT code", "known_error": "In our tests on over 100 crystals, our DFT code's and VASP's mean charges of an element differed by 0.01 e in the median, and by about 0.3 e at most, in perchlorates, where our DFT code's match a calculation with all the electrons."}, "notes": ["Sites are numbered by element in the order of the structure's list, and are given only where an element's atoms differ by 0.05 e or more.", "A Bader charge is not an oxidation state: in a salt it's usually smaller, and in an alloy it also counts how the atoms share the space.", "Our own script averages the atoms' charges, and gives any maximum of the density on a bond between two like atoms of a non-metal or metalloid to those atoms.", "Electrons between the atoms, as in an electride, count as an atom's unless the density has a maximum there."], "values": {"mean_charges_e": {"La": 0.9, "Ru": -1.78, "Pd": -1.8}, "charges_of_unlike_sites_e": {"La1": 0.89, "La2": 0.84, "La3": 0.97}, "mean_basin_volumes_Å3": {"La": 30.8, "Ru": 29.1, "Pd": 33.9}}, "structure": {"cell": {"a": 6.944, "b": 7.6, "c": 12.341, "beta": 120.21}, "sites": [["La", "4e", 0.0918, 0.0485, 0.2472], ["La", "4e", 0.2462, 0.6836, 0.0747], ["La", "4e", 0.3886, 0.1826, 0.0667], ["Ru", "2a", 0, 0, 0], ["Pd", "4e", 0.3278, 0.1108, 0.7737]], "relaxed_in": "r²SCAN", "starting_structure": "a calculated one from the Alexandria database"}, "ground_state": {"method": "r²SCAN", "program": "our DFT code", "energy_above_hull_meV_per_atom": 36, "magnetic_order": "none", "kind_of_order_is_decided_in_this_method": false}, "run_times": {"this_property": ["Our DFT code, r²SCAN single point with Bader charges (18 atoms, 168 k-points): 54 s on 16 vCPUs (Intel Xeon)."]}}